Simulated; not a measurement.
{"formula": "Er3Pt4", "space_group": "R-3", "property": "plasma frequency and Fermi velocity", "method": {"name": "r²SCAN", "program": "Our DFT code and BoltzTraP2 26.3.1", "known_error": "In our tests on 28 metals, its plasma frequencies missed the measured ones by 13% in the median and were mostly too high, most of all in the magnets Fe and FeSn, at 1.7 and 2.6 times the measured."}, "notes": ["BoltzTraP2 interpolated the bands from 402 irreducible k-points. The sums over the Fermi surface are at 300 K, without spin–orbit coupling. The plasma frequency is Drude's, unscreened. All electrons are taken to have one mean free path λ, which isn't calculated. Correlations that make electrons heavier are left out.", "The remaining notes are on the crystal's structure and ground state.", "Er is calculated as trivalent, with its 4f electrons held in the core, so their moment and levels are left out. Its PAW file is pslibrary's, regenerated with an added f projector that was set by agreement with VASP.", "The ground state's values with spin–orbit coupling are our DFT code's without it, plus the changes that VASP finds in r²SCAN, since our DFT code can't add it with our PAW files that hold 4f electrons in the core."], "values": {"plasma_frequency_eV": 3.03, "rms_fermi_velocity_1e5_m_per_s": 4.6, "resistivity_times_mean_free_path_1e-16_ohm_m2": 26.6, "lowest_plasma_frequency_eV": 2.93, "highest_plasma_frequency_eV": 3.22, "resistivity_times_mean_free_path_along_best_axis_1e-16_ohm_m2": 23.5, "resistivity_times_mean_free_path_along_worst_axis_1e-16_ohm_m2": 28.5}, "structure": {"cell": {"a": 13.01, "c": 5.661}, "sites": [["Er", "18f", 0.0419, 0.2101, 0.2374], ["Pt", "3a", 0, 0, 0], ["Pt", "3b", 0, 0, 0.5], ["Pt", "18f", 0.0526, 0.2713, 0.72]], "relaxed_in": "r²SCAN", "starting_structure": "a calculated one from the Materials Project"}, "ground_state": {"method": "r²SCAN", "program": "our DFT code", "energy_above_hull_meV_per_atom": 0, "magnetic_order_without_4f_moments": "none"}, "notes_on_the_results": {"notes": ["The plasma frequency is 2.93 eV in the ab plane and 3.22 along c, with a root mean square of 3.03. On their own k-mesh, these sums have 0.33 states per eV and atom at the Fermi level.", "The resistivity times λ is 28.5 × 10⁻¹⁶ Ω m² in the ab plane and 23.5 along c, with a harmonic mean of 26.6."]}, "run_times": {"this_property": ["Our DFT code, r²SCAN single point with band energies, 5 runs (14 atoms, 175 k-points): from 13 s (bands at 58 k-points) to 30 s (bands at 320 k-points) on 16 vCPUs (AMD EPYC), summing to 2.0 min.", "BoltzTraP2, band interpolation and Boltzmann transport, 3 runs (14 atoms, 6 bands): from 3 s (58 irreducible k-points) to 4 s (402 irreducible k-points) on 4 vCPUs (Intel Xeon), summing to 10 s.", "Together these used 32 vCPU-minutes."]}}